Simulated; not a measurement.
{"film": "amorphous In–Zn oxide (In:Zn = 1:1)", "defect": "one added H", "series": "Added H atoms in amorphous In–Zn oxide (In:Zn = 1:1), from site to site", "method": "Plane-wave PAW DFT in our DFT code, at the one k-point (¼, ¼, ¼) and at the film's own fixed lattice. r²SCAN found the structures, with the middle of a smooth cutoff at 330 eV in the searches and then at 540 eV. HSE06, DD-PBE0 and HISS are single points at those structures, at 510 eV. DD-PBE0 has 1/ε∞ = 0.248 of exact exchange, by the film's calculated ε∞, and HISS is a double range-separated hybrid. An even number of electrons was relaxed without spin, and then tested for a lower magnetic state in r²SCAN, but in the hybrids only at saddles with a narrow gap. \"HSE06, relaxed\" is no single point, but has each structure converged again in HSE06. At each charge DFT relaxed starting structures about the site, and for a full shell that stayed there a learned potential proposed more. The lowest form at the site was taken, which needn't be the lowest in the cell. Where hops were searched, it then settled, step by step, into any lower minimum that it reaches with its electrons kept, either over less than 0.2 eV or, if that minimum is no hop away, by a way no higher than its lowest hop. Values are for the settled form unless they say otherwise. H was searched throughout one sphere, of radius 3.5 Å about an O, so its forms lie at different places. At +1 it's a hydroxyl. At −1 it was searched as H⁻ on metal, and separately as a hydroxyl beside two electrons that metals trap within 4.2 Å of the H, and a level takes the lower of those in each method unless it says otherwise. That second search mostly began by drawing two metals together as the O between them made way. It had no learned potential, hops or settling, so how fast its form arises is unknown, and charge 0 wasn't started from it. A hop moves an O or H by over 1.5 Å to another site, or changes what an H is bonded to. It keeps any trapped electrons at every minimum and saddle on its way, and in r²SCAN has a barrier back of at least 0.15 eV. Its barrier is r²SCAN's highest saddle over the start, with no zero-point energy or correction for images. Where it has several, those within 0.1 eV of that one were tested too, and some lower ones, as where its prefactor is large. Its rate adds the waiting time over any of them that lengthens the wait by a quarter or more in some method. An untested one may still be the slowest. A rate is along that one way, and counts no time in any minimum but the start. A hop's end may fall further. A single hop may be undone, so these aren't the activation energies of diffusion. Climbing-image nudged elastic bands (NEBs) ran towards the likeliest neighbouring minima. A saddle was sought at each hump, and any that converged was relaxed down both sides, until saddles, or NEBs with no hump, joined the two ends, or a few rounds had run. The lowest hops found are given, with each sort of end in turn. Rates are from harmonic transition-state theory with quantum modes and no thermal expansion, times Skodje and Truhlar's tunnelling factor for a parabolic barrier. A prefactor is one saddle's rate divided by exp(−barrier/kT), so it includes the zero-point energy, which the barrier leaves out. Every method's rate has r²SCAN's prefactor, in which any other mode within 15 cm⁻¹ of zero counts as 15. The modes are the whole cell's, at the lower cutoff. Structures and charges are r²SCAN's. In, Ga and Zn count as bonded to O within 2.65, 2.35 and 2.5 Å, and to H within 2.45, 2.2 and 2.25. A bond to O is broken or made if it passes that by 0.15 Å on both sides. Coordinates are in Å from the O, the vacant site, the H or the middle of two H.", "film's_making": "The film is modelled by 7 cubic, periodic and stoichiometric cells of 162 atoms, with no surface and no hydrogen of their own. A learned potential cooled each from a melt, at 10 K/ps from 1,900 to 700 K, at no pressure. 5 more of this film's cells were dropped for beginning to crystallise. r²SCAN relaxed the cells to zero pressure, though a cube keeps a shear stress of about 1 GPa, and aged them: it put a vacancy (neutral, and +2) or a proton at each O, or a hydride beside each metal atom, relaxed, undid that and relaxed again, and kept any form that was over 0.04 eV lower with no O–O or metal–metal bond. A wider search can still find lower ones. A sputtered or ALD film isn't made so, and its structure may differ.", "known_errors": "At 34 sites r²SCAN's search was repeated with twice the effort and another seed. Of their 50 lowest barriers, 37 stayed within 0.05 eV. The rest moved by a median of 24%, and three several-fold, mostly as the defect began in another form. At the full cutoff and with opposite finite differences, 12 hops' r²SCAN prefactors moved by 0.08 of a decade (root mean square; 20%), but the harmonic approximation itself wasn't tested. Converged again in cells eight times as large, in r²SCAN at the lower cutoff, 61 barriers moved by 0.10 eV (root mean square; 12% of their mean), and most where the defect rearranges the film widely. Nine more had saddles whose filled level lay over r²SCAN's conduction edge or within 0.3 eV of it, and at least four of those ionised. Even with their electrons kept at the defect, the nine fell by 25% on average (17% in HSE06 at those structures), and two by over 75%. At the same structures, 31 r²SCAN barriers differed in VASP by 0.05 eV (root mean square; 6%). Against the RPA at the same structures, 36 barriers of defects with H were on average 12% lower in r²SCAN, and 7 to 8% in HSE06 and DD-PBE0, while HISS's scattered by 12%. For 24 of bare vacancies, the root mean square difference was 5% in HSE06 and DD-PBE0, 10% in r²SCAN and 14% in HISS. ", "lab_check": "We found no measurement of single hops in a film, or of H⁻'s, so only H⁺'s long-range diffusion was tested. For H⁺ in crystalline In₂O₃, HSE06's diffusivity at 450 °C was 6 times the measured one, within our bar of 30 times, but its activation energy was 44% (0.21 eV) too high, which misses our bar of 25%. In amorphous InGaZnO₄, HSE06's diffusivity (a geometric mean of eight cells) was off from four measured ones by a factor of 12 (from the logarithms' root mean square), within the bar of 30, being about 12 times too low at 100 °C and 19 times too high at 400. Its activation energy was 54% (0.44 eV) over the slope through those four, which misses the bar of 25%, and the other methods' were 46 to 68% over. The search was widened after the first comparison, in which HSE06 had a factor of 14 and 61%. The four are from one study, by way of a later paper's figure, of films rich in H whose ratio we took to be 1:1:1, and don't lie on one line: deuterium's slope up to 200 °C is 0.89 eV, and H's from 300 °C is 1.29. In crystalline ZnO, where we set no bar as measured slopes disagree, HSE06's diffusivity at 300 °C was about 85 times two measured ones, which traps may lower. Models of films' anneals and transistors' drift that were built on like calculations have missed their tests against measurements.", "cell": {"atoms": "In36 Zn36 O90", "side_Å": 12.81, "film's_density_g/cm³": 6.32}, "site": "cell 7, site 151, an O that was chosen at random, apart from its cell's others", "charges": [{"charge": "+1", "start": {"hydrogen_is": "a hydroxyl", "hydrogen": [{"nearest_O_Å": 0.98, "next_O_Å": 1.84, "between_those_O_Å": 2.63, "nearest_O's_metals": "Zn at 2.03 Å (4 O), In at 2.22 Å (6 O), In at 2.41 Å (5 O)", "Bader_charge_e": 0.58}]}, "search": "17 relaxations at neighbouring places, 29 NEBs and 41 saddles, after pooling with another search in this cell", "hops": [{"hop": "the proton moves to another O", "saddles_on_the_way": 2, "at_the_highest": "H turns on its O", "H_moves_Å": [2.7], "film's_change": {"furthest_move": "Zn by 0.82 Å", "move_over_0.5_Å": "1 Zn", "bonds_broken": "2 Zn–O", "bonds_made": "2 Zn–O"}, "saddle": {"its_unstable_mode_moves_most": "H", "hydrogen": [{"nearest_O_Å": 0.966, "next_O_Å": 2.16, "between_those_O_Å": 2.77, "nearest_O's_metals": "Zn at 2.11 Å (5 O), In at 2.14 Å (5 O), In at 2.24 Å (6 O)", "Bader_charge_e": 0.55}], "atoms_within_3.5_Å_of_the_moving_H_xyz": "H 0.00 0.00 0.00; O -0.53 -0.73 -0.35; O 2.09 0.14 -0.54; Zn 1.14 1.69 -0.96; O 0.08 -0.38 2.27; In -1.83 -0.83 1.35; In 1.33 -1.65 -1.21; Zn 0.87 1.38 2.25; Zn -0.96 2.57 0.47; O -2.14 1.29 1.38; O -0.59 2.44 -1.43; Zn -1.82 -1.26 -1.94; O 0.92 2.79 0.80; Zn 3.10 -0.05 1.02; O -0.24 -2.35 -2.44; O 1.13 0.01 -3.21", "imaginary_wavenumber_cm⁻¹": 96}, "end": {"hydrogen_is": "a hydroxyl", "hydrogen": [{"nearest_O_Å": 0.983, "next_O_Å": 1.84, "between_those_O_Å": 2.81, "nearest_O's_metals": "Zn at 2.13 Å (5 O), In at 2.14 Å (5 O), In at 2.27 Å (6 O)", "Bader_charge_e": 0.6}]}, "end_over_the_start_eV": {"r²SCAN": 0.0, "HSE06": 0.08, "DD-PBE0": 0.08, "HISS": 0.15, "HSE06, relaxed": 0.09}, "barrier_eV": {"r²SCAN": 0.31, "HSE06": 0.35, "DD-PBE0": 0.34, "HISS": 0.35, "HSE06, relaxed": 0.35}, "barrier's_range_across_methods": {"eV": 0.04, "percent_of_their_mean": 11}, "zero-point_change_eV": -0.03, "rates": {"100 °C": {"prefactor_THz": 8.7, "log10_of_the_rate_per_second": {"r²SCAN": 8.8, "HSE06": 8.3, "DD-PBE0": 8.3, "HISS": 8.3, "HSE06, relaxed": 8.2}, "range_in_decades": 0.5, "H's_rate_over_D's": 1.2}, "250 °C": {"prefactor_THz": 8.3, "log10_of_the_rate_per_second": {"r²SCAN": 9.9, "HSE06": 9.6, "DD-PBE0": 9.6, "HISS": 9.6, "HSE06, relaxed": 9.6}, "range_in_decades": 0.4, "H's_rate_over_D's": 1.1}, "400 °C": {"prefactor_THz": 8.2, "log10_of_the_rate_per_second": {"r²SCAN": 10.6, "HSE06": 10.3, "DD-PBE0": 10.4, "HISS": 10.3, "HSE06, relaxed": 10.3}, "range_in_decades": 0.3, "H's_rate_over_D's": 1.1}}}, {"hop": "the proton moves to another O", "saddles_on_the_way": 1, "H_moves_Å": [2.01], "film's_change": {"furthest_move": "Zn by 0.71 Å", "move_over_0.5_Å": "1 Zn", "bonds_broken": "1 Zn–O"}, "saddle": {"its_unstable_mode_moves_most": "H", "hydrogen": [{"nearest_O_Å": 1.222, "next_O_Å": 1.25, "between_those_O_Å": 2.4, "nearest_O's_metals": "Zn at 2.05 Å (4 O), Zn at 2.08 Å (4 O), In at 2.20 Å (6 O)", "Bader_charge_e": 0.58}], "atoms_within_3.5_Å_of_the_moving_H_xyz": "H 0.00 0.00 0.00; O 1.13 -0.43 0.18; O -1.08 0.49 0.41; In -0.14 -0.78 1.94; Zn 1.73 1.24 -0.91; Zn -0.56 2.40 0.51; In -0.12 -0.72 -2.79; Zn 1.62 -2.38 -0.19; O -1.83 0.51 -2.25; O 0.27 -2.46 -1.64; O 0.91 1.11 -2.60; O 1.43 2.64 0.52; O -0.97 -2.71 1.10; In -3.04 0.16 -0.59; O 0.82 0.89 3.00", "imaginary_wavenumber_cm⁻¹": 1139}, "end": {"hydrogen_is": "a hydroxyl", "hydrogen": [{"nearest_O_Å": 0.971, "next_O_Å": 2.31, "between_those_O_Å": 2.86, "nearest_O's_metals": "Zn at 2.03 Å (4 O), In at 2.18 Å (6 O)", "Bader_charge_e": 0.54}]}, "end_over_the_start_eV": {"r²SCAN": 0.37, "HSE06": 0.41, "DD-PBE0": 0.41, "HISS": 0.43, "HSE06, relaxed": 0.42}, "barrier_eV": {"r²SCAN": 0.68, "HSE06": 0.71, "DD-PBE0": 0.72, "HISS": 0.8, "HSE06, relaxed": 0.72}, "barrier's_range_across_methods": {"eV": 0.12, "percent_of_their_mean": 17}, "zero-point_change_eV": -0.12, "rates": {"100 °C": {"prefactor_THz": 170.0, "log10_of_the_rate_per_second": {"r²SCAN": 5.0, "HSE06": 4.6, "DD-PBE0": 4.5, "HISS": 3.4, "HSE06, relaxed": 4.6}, "range_in_decades": 1.6, "H's_rate_over_D's": 5.4}, "250 °C": {"prefactor_THz": 41.0, "log10_of_the_rate_per_second": {"r²SCAN": 7.1, "HSE06": 6.7, "DD-PBE0": 6.7, "HISS": 5.9, "HSE06, relaxed": 6.7}, "range_in_decades": 1.2, "H's_rate_over_D's": 3.2}, "400 °C": {"prefactor_THz": 21.0, "log10_of_the_rate_per_second": {"r²SCAN": 8.2, "HSE06": 8.0, "DD-PBE0": 7.9, "HISS": 7.3, "HSE06, relaxed": 8.0}, "range_in_decades": 0.9, "H's_rate_over_D's": 2.5}}}, {"hop": "the proton moves to another O", "saddles_on_the_way": 3, "at_the_highest": "H turns on its O", "H_moves_Å": [3.49], "film's_change": {"furthest_move": "In by 0.32 Å"}, "saddle": {"its_unstable_mode_moves_most": "H", "hydrogen": [{"nearest_O_Å": 0.976, "next_O_Å": 2.26, "between_those_O_Å": 3.12, "nearest_O's_metals": "Zn at 1.95 Å (4 O), Zn at 2.21 Å (5 O), In at 2.21 Å (5 O)", "Bader_charge_e": 0.55}], "atoms_within_3.5_Å_of_the_moving_H_xyz": "H 0.00 0.00 0.00; O 0.61 -0.52 -0.56; Zn -1.03 0.33 -1.77; Zn 1.74 -0.83 1.00; O -0.60 2.04 0.76; Zn -0.62 0.65 2.15; O -1.98 -1.17 -0.77; O -1.26 -1.18 2.00; O 1.37 0.86 2.16; In -0.30 -2.46 -1.10; O 0.55 1.72 -2.42; Zn -2.42 1.80 0.35; O -2.24 1.78 -1.57", "imaginary_wavenumber_cm⁻¹": 304}, "end": {"hydrogen_is": "a hydroxyl", "hydrogen": [{"nearest_O_Å": 0.968, "next_O_Å": 2.15, "between_those_O_Å": 2.7, "nearest_O's_metals": "Zn at 1.95 Å (4 O), Zn at 2.03 Å (5 O), In at 2.21 Å (5 O)", "Bader_charge_e": 0.56}]}, "end_over_the_start_eV": {"r²SCAN": 0.29, "HSE06": 0.32, "DD-PBE0": 0.32, "HISS": 0.35, "HSE06, relaxed": 0.33}, "barrier_eV": {"r²SCAN": 0.69, "HSE06": 0.75, "DD-PBE0": 0.75, "HISS": 0.81, "HSE06, relaxed": 0.76}, "barrier's_range_across_methods": {"eV": 0.11, "percent_of_their_mean": 15}, "zero-point_change_eV": -0.03, "rates": {"100 °C": {"prefactor_THz": 4.9, "log10_of_the_rate_per_second": {"r²SCAN": 3.3, "HSE06": 2.6, "DD-PBE0": 2.6, "HISS": 1.8, "HSE06, relaxed": 2.4}, "range_in_decades": 1.5, "H's_rate_over_D's": 1.4}, "250 °C": {"prefactor_THz": 4.4, "log10_of_the_rate_per_second": {"r²SCAN": 6.0, "HSE06": 5.4, "DD-PBE0": 5.4, "HISS": 4.9, "HSE06, relaxed": 5.3}, "range_in_decades": 1.1, "H's_rate_over_D's": 1.3}, "400 °C": {"prefactor_THz": 4.2, "log10_of_the_rate_per_second": {"r²SCAN": 7.4, "HSE06": 7.0, "DD-PBE0": 7.0, "HISS": 6.6, "HSE06, relaxed": 6.9}, "range_in_decades": 0.8, "H's_rate_over_D's": 1.3}}}, {"hop": "the proton moves to another O", "saddles_on_the_way": 2, "at_the_highest": "H turns on its O", "H_moves_Å": [2.97], "film's_change": {"furthest_move": "O by 0.43 Å"}, "saddle": {"its_unstable_mode_moves_most": "H", "hydrogen": [{"nearest_O_Å": 0.957, "next_O_Å": 2.37, "between_those_O_Å": 3.2, "nearest_O's_metals": "Zn at 1.97 Å (4 O), In at 2.14 Å (6 O)", "Bader_charge_e": 0.52}], "atoms_within_3.5_Å_of_the_moving_H_xyz": "H 0.00 0.00 0.00; O 0.94 -0.02 0.15; In -1.90 -0.63 -1.08; Zn 1.28 1.91 0.29; O -1.83 1.41 -0.54; O -0.33 -0.38 -2.43; In 1.69 -1.52 1.49; O 0.06 2.23 1.82; O -0.27 -1.43 2.75; In -2.01 1.75 1.68; Zn -0.68 2.73 -1.51; O -2.23 -2.29 0.07; Zn 3.29 0.18 -1.04; O 0.70 -3.34 0.74", "imaginary_wavenumber_cm⁻¹": 446}, "end": {"hydrogen_is": "a hydroxyl", "hydrogen": [{"nearest_O_Å": 1.01, "next_O_Å": 1.65, "between_those_O_Å": 2.61, "nearest_O's_metals": "Zn at 2.01 Å (4 O), In at 2.23 Å (5 O), In at 2.45 Å (5 O)", "Bader_charge_e": 0.61}]}, "end_over_the_start_eV": {"r²SCAN": 0.43, "HSE06": 0.46, "DD-PBE0": 0.46, "HISS": 0.51, "HSE06, relaxed": 0.45}, "barrier_eV": {"r²SCAN": 0.8, "HSE06": 0.81, "DD-PBE0": 0.82, "HISS": 0.82, "HSE06, relaxed": 0.81}, "barrier's_range_across_methods": {"eV": 0.02, "percent_of_their_mean": 3}, "zero-point_change_eV": -0.04, "rates": {"100 °C": {"prefactor_THz": 73.0, "log10_of_the_rate_per_second": {"r²SCAN": 3.0, "HSE06": 2.9, "DD-PBE0": 2.8, "HISS": 2.7, "HSE06, relaxed": 3.0}, "range_in_decades": 0.3, "H's_rate_over_D's": 1.5}, "250 °C": {"prefactor_THz": 67.0, "log10_of_the_rate_per_second": {"r²SCAN": 6.1, "HSE06": 6.0, "DD-PBE0": 6.0, "HISS": 5.9, "HSE06, relaxed": 6.1}, "range_in_decades": 0.2, "H's_rate_over_D's": 1.4}, "400 °C": {"prefactor_THz": 66.0, "log10_of_the_rate_per_second": {"r²SCAN": 7.8, "HSE06": 7.7, "DD-PBE0": 7.7, "HISS": 7.7, "HSE06, relaxed": 7.8}, "range_in_decades": 0.2, "H's_rate_over_D's": 1.3}}}]}, {"charge": "−1", "start": {"hydrogen_is": "H on metal", "hydrogen": [{"nearest_O_Å": 2.381, "its_metals": "Zn at 1.60 Å (3 O), In at 2.02 Å (5 O)", "Bader_charge_e": -0.45}]}, "search": "22 relaxations at neighbouring places, 12 NEBs and 16 saddles", "ionising": "It can give electrons to the conduction band, as it becomes a hydroxyl. In r²SCAN the lowest such way found has its top 1.25 eV over the start. That is only an upper bound, and has no rate, since the band lies well over its true edge at this k-point. That way is lower than any hop that was found at this charge, so in r²SCAN it would probably ionise first.", "hops": [{"hop": "H moves among the metals", "saddles_on_the_way": 1, "H_moves_Å": [3.84], "film's_change": {"furthest_move": "O by 1.20 Å", "move_over_0.5_Å": "7 O and 2 Zn", "bonds_broken": "2 In–O and 2 Zn–O", "bonds_made": "2 Zn–O"}, "saddle": {"its_unstable_mode_moves_most": "H", "hydrogen": [{"nearest_O_Å": 1.999, "its_metals": "In at 1.71 Å (4 O)", "Bader_charge_e": -0.28}], "atoms_within_3.5_Å_of_the_moving_H_xyz": "H 0.00 0.00 0.00; In 0.99 1.38 0.16; O -0.35 -1.60 -1.14; O -1.83 -0.22 1.64; Zn -0.23 -0.31 -2.48; O 2.54 -0.21 -0.09; O -1.00 2.38 0.09; In -2.06 -1.56 0.06; Zn 1.98 -1.35 1.28; Zn -2.43 1.64 -1.08; Zn 2.35 -1.15 -1.78; Zn -0.79 -0.62 3.16; O -3.12 -0.18 -1.18; O 0.93 -1.43 2.93; In -2.15 1.80 1.94; O 1.26 2.71 1.67", "imaginary_wavenumber_cm⁻¹": 460}, "end": {"hydrogen_is": "H on metal", "hydrogen": [{"nearest_O_Å": 2.331, "its_metals": "In at 1.81 Å (4 O), Zn at 1.86 Å (4 O)", "Bader_charge_e": -0.44}]}, "end_over_the_start_eV": {"r²SCAN": 0.87, "HSE06": 0.95, "DD-PBE0": 0.95, "HISS": 1.09, "HSE06, relaxed": 0.93}, "barrier_eV": {"r²SCAN": 1.56, "HSE06": 1.55, "DD-PBE0": 1.55, "HISS": 1.59, "HSE06, relaxed": 1.53}, "barrier's_range_across_methods": {"eV": 0.06, "percent_of_their_mean": 4}, "zero-point_change_eV": -0.01, "rates": {"100 °C": {"prefactor_THz": 19.0, "log10_of_the_rate_per_second": {"HSE06": -7.7, "DD-PBE0": -7.7, "HISS": -8.2, "HSE06, relaxed": -7.4}, "range_in_decades": 0.8, "H's_rate_over_D's": 1.5}, "250 °C": {"prefactor_THz": 19.0, "log10_of_the_rate_per_second": {"HSE06": -1.6, "DD-PBE0": -1.6, "HISS": -2.0, "HSE06, relaxed": -1.5}, "range_in_decades": 0.6, "H's_rate_over_D's": 1.4}, "400 °C": {"prefactor_THz": 19.0, "log10_of_the_rate_per_second": {"HSE06": 1.7, "DD-PBE0": 1.7, "HISS": 1.4, "HSE06, relaxed": 1.8}, "range_in_decades": 0.4, "H's_rate_over_D's": 1.4}}, "notes": ["At the saddle, in r²SCAN, the highest filled level lies over the conduction edge or within 0.3 eV of it, so in a larger cell the band may take its electrons."]}]}], "note_on_the_runs": "A run of rough relaxations has up to four, with the time of all and the steps of the longest.", "run_times": ["rough r²SCAN relaxations of a search, in our DFT code, 11 runs (163 atoms): 57 to 550 s each on 8 vCPUs (AMD EPYC).", "rough r²SCAN bands, with their saddles and descents, in our DFT code, 41 runs (163 atoms): 330 to 1,812 s each on 8 vCPUs (AMD EPYC).", "a rough r²SCAN saddle and its descents, in our DFT code (163 atoms): 349 s on 4 vCPUs (AMD EPYC).", "r²SCAN saddle search and single point, in our DFT code, 6 runs (163 atoms): 228 to 478 s each on 8 vCPUs (AMD EPYC, AMD EPYC 9755).", "single points in HSE06, DD-PBE0, HISS, with the search for lower states, in our DFT code, 2 runs (163 atoms): 37 s each on one H100.", "HSE06 saddle search and single point, in our DFT code (163 atoms): 46 s on one H100.", "r²SCAN relaxation and single point, in our DFT code, 5 runs (163 atoms): 195 to 308 s each on 8 vCPUs (AMD EPYC, AMD EPYC 9755).", "HSE06 relaxation and single point, in our DFT code (163 atoms): 21 s on one H100.", "the whole cell's rough r²SCAN force constants, by finite differences, in our DFT code, 6 runs (163 atoms): 154 to 178 s each on one H200.", "the whole cell's rough r²SCAN force constants, by finite differences, in our DFT code, 3 runs (163 atoms): 162 to 182 s each on one H100.", "single points in HSE06, DD-PBE0, HISS, with the search for lower states, in our DFT code, 8 runs (163 atoms): 36 to 103 s each on one H200.", "HSE06 saddle search and single point, in our DFT code, 4 runs (163 atoms): 25 to 35 s each on one H200.", "HSE06 relaxation and single point, in our DFT code, 4 runs (163 atoms): 20 to 28 s each on one H200.", "single points in r²SCAN, HSE06, DD-PBE0, HISS, with the search for lower states, in our DFT code, 4 runs (163 atoms): 39 to 68 s each on one H100."]}